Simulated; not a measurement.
{"formula": "C13H4O2S5", "space_group": "P-1", "property": "spin–orbit splittings at the band edges", "method": {"name": "r²SCAN with spin–orbit coupling", "program": "dft", "known_error": "In our tests on 11 semiconductors with no atom heavier than tellurium, r²SCAN's split-off energies were typically 5% under the measured ones (in Carrier and Wei, arXiv:cond-mat/0403409), while its gaps are usually too narrow, and its spin splittings have had only one test against measurement (Sakano et al., arXiv:1205.3005)."}, "notes": ["The bands, and so the gap, were made self-consistent with spin–orbit coupling, with no atom moved.", "The crystal has an inversion, which with time reversal keeps every level twofold, so no band's spins are split.", "Coordinates of k are in the reciprocal axes of the conventional cell."], "caution": "The crystal's structure or ground state is in some doubt; see the notes after the results.", "values": {"r²SCAN_gap_without_the_coupling_eV": 0.75, "r²SCAN_gap_with_the_coupling_eV": 0.75, "valence_top_at": "zone-boundary point k = (0, 0.5, 0)", "conduction_bottom_at": "zone-boundary point k = (0, 0.5, 0.5)", "valence_spin_splitting_meV": 0, "valence_spin_splitting_coefficient_α_eV_Å": 0, "conduction_spin_splitting_meV": 0, "conduction_spin_splitting_coefficient_α_eV_Å": 0}, "structure": {"cell": {"a": 7.631, "b": 7.574, "c": 12.131, "alpha": 79.18, "beta": 89.59, "gamma": 65.24}, "sites": [["C", "2i", 0.0423, 0.1374, 0.1267], ["C", "2i", 0.0592, 0.184, 0.0117], ["C", "2i", 0.0678, 0.5907, 0.1769], ["C", "2i", 0.0867, 0.6472, 0.0556], ["C", "2i", 0.1119, 0.2833, 0.777], ["C", "2i", 0.1187, 0.7415, 0.8256], ["C", "2i", 0.2319, 0.054, 0.9628], ["C", "2i", 0.2427, 0.1446, 0.5924], ["C", "2i", 0.2499, 0.1171, 0.8414], ["C", "2i", 0.2487, 0.5278, 0.0072], ["C", "2i", 0.2646, 0.5749, 0.8923], ["C", "2i", 0.2989, 0.8647, 0.4809], ["C", "2i", 0.3777, 0.977, 0.6569], ["H", "2i", 0.1556, 0.0069, 0.1783], ["H", "2i", 0.1299, 0.7775, 0.7358], ["H", "2i", 0.3605, 0.3975, 0.0597], ["H", "2i", 0.3905, 0.4803, 0.855], ["O", "2i", 0.1904, 0.4426, 0.2377], ["O", "2i", 0.3585, 0.9029, 0.0188], ["S", "2i", 0.1358, 0.3722, 0.6354], ["S", "2i", 0.1571, 0.1175, 0.4672], ["S", "2i", 0.2914, 0.7389, 0.3858], ["S", "2i", 0.4446, 0.7589, 0.6065], ["S", "2i", 0.4658, 0.9628, 0.7925]], "relaxed_in": "r²SCAN+rVV10", "starting_structure": "a measured one from the Crystallography Open Database"}, "ground_state": {"method": "r²SCAN+rVV10", "program": "dft", "energy_above_hull_meV_per_atom": 307, "magnetic_order": "none"}, "notes_on_the_results": {"notes": ["Without the coupling, neither edge is a threefold level that lies clear of the other bands, so no split-off energy is given.", "The remaining notes are on the crystal's structure and ground state.", "Its volume ends 6% smaller than in the measured structure from which it began. The calculation leaves out thermal and zero-point expansion.", "In our tests on crystals of molecules, so narrow a gap in r²SCAN+rVV10 was typically 25 to 40% narrower than HSE06's, which may itself be too narrow."]}, "run_times": {"this_property": ["r²SCAN single point, 2 runs (48 atoms): 7 s (18 k-points) and 40 s (75 k-points) on 16 vCPUs (Intel Xeon).", "r²SCAN single point with band energies, 3 runs (48 atoms, 40 k-points): from 17 s (bands at 15 k-points) to 58 s (bands at 146 k-points) on 16 vCPUs (Intel Xeon), summing to 1.8 min.", "r²SCAN+SOC single point with band energies (48 atoms, 30 k-points, with a search for the band edges over many further k-points): 90 s on 16 vCPUs (Intel Xeon).", "Together these used 65 vCPU-minutes."]}}